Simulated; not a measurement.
{"formula": "Sr3Mg2", "space_group": "R-3c", "property": "magnetic ground state among collinear orders", "method": {"name": "r²SCAN", "program": "dft", "known_error": "On metals with no moment on V to Ni or in an f shell in our tests, it told rightly whether a magnet has a net moment or is an antiferromagnet in 4 of 7, gave moments to 7 of 18 that have no magnetic order, and made weak magnets' moments several times too large. Its competing phases and elements may have used any of our builds. Put on one zero, their energies agreed within 0.13 meV per atom in nine of ten, but about one magnetic run in fifty ended in another state."}, "notes": ["The moments are spins alone, and a site's is that within a sphere whose radius is about 0.4 of its atom's shortest bond."], "caution": "Some of these results are doubtful; see the notes after them.", "values": {"magnetic_order": "antiferromagnetic", "kind_of_order_is_decided_in_this_method": true, "net_moment_μB_per_formula_unit": 0.0, "site_moments_μB": {"Sr": [0.01, -0.01, 0.0], "Mg": [0.04, -0.04]}, "list_of_orders": [{"order": "the ground state's order (spins opposed in all of the Mg–Mg pairs at 3.12 Å, none at 3.16 Å, half at 6.24 Å and all at 6.28 Å)", "energy_meV_per_magnetic_atom": -16.0}, {"order": "spins opposed in all of the Mg–Mg pairs at 3.12 Å and none at 6.24 Å", "energy_meV_per_magnetic_atom": -3.2}, {"order": "spins opposed in none of the Sr–Sr pairs at 4.05 Å and 1/6 at 4.16 Å", "energy_meV_per_magnetic_atom": -2.3}, {"order": "parallel spins", "energy_meV_per_magnetic_atom": 0}]}, "structure": {"cell": {"a": 10.632, "c": 12.657}, "sites": [["Sr", "18e", 0.3254, 0, 0.25], ["Mg", "12c", 0, 0, 0.1242]], "relaxed_in": "r²SCAN", "starting_structure": "a calculated one from the Open Quantum Materials Database"}, "ground_state": {"method": "r²SCAN", "program": "dft", "energy_above_hull_meV_per_atom": null}, "notes_on_the_results": {"notes": ["By their coarse meshes of k-points, the list's energies can be several meV off.", "Spins are opposed in all of the Mg–Mg pairs at 3.14 Å and in none at 3.18 Å. Each spin is spread over several atoms or lies between them. The spin density's absolute value adds up to 1.62 μB per formula unit, and the moments within atomic spheres, without their signs, to 0.10. The state that counts as parallel spins has a net moment of 0.45 μB per formula unit. DFT often gives a metal weak moments that the real one lacks, so this one's may not be real.", "This is the lowest state found from 13 collinear starts. The list's distances and energies, per Mg, are from rougher runs with fewer k-points, on the structure relaxed from parallel spins. With the two compared states relaxed and with the full k-points, this state lies 13.8 meV per Mg below parallel spins. Most of the moment lies outside the spheres of the atoms that count as magnetic, so these energies aren't couplings between those atoms' spins. The list leaves out the starts that lost their opposed spins, or that were compared only on other k-points, and some higher states. On the structure relaxed from parallel spins, this order lies 11.8 meV per Mg below them with the full k-points, and 11.1 below them with a finer mesh.", "In its magnetic order, a distortion strains the crystal by up to 1.0% and shifts atoms by up to 0.06 Å, which is averaged out in the structure that is given."]}}